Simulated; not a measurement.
{"formula": "ZrSe2Br2", "space_group": "P-1", "property": "Bader charges", "method": {"name": "r²SCAN+rVV10, with Bader's analysis of the density", "program": "our DFT code", "known_error": "In our tests on over 100 crystals, our DFT code's and VASP's mean charges of an element differed by 0.01 e in the median, and by about 0.3 e at most, in perchlorates, where our DFT code's match a calculation with all the electrons."}, "notes": ["A Bader charge is not an oxidation state: in a salt it's usually smaller, and in an alloy it also counts how the atoms share the space.", "Our own script averages the atoms' charges, and gives any maximum of the density on a bond between two like atoms of a non-metal or metalloid to those atoms.", "The remaining notes are on the crystal's structure and ground state.", "The gap in r²SCAN+rVV10 is typically 20 to 30% too narrow, by our tests."], "structure": {"cell": {"a": 6.796, "b": 7.089, "c": 7.319, "alpha": 67.98, "beta": 68.22, "gamma": 61.37}, "sites": [["Zr", "2i", 0.1392, 0.2179, 0.0011], ["Se", "2i", 0.0787, 0.5836, 0.6758], ["Se", "2i", 0.2556, 0.468, 0.1191], ["Br", "2i", 0.1762, 0.9847, 0.7596], ["Br", "2i", 0.4056, 0.8578, 0.2406]], "relaxed_in": "r²SCAN+rVV10", "starting_structure": "a calculated one from the Alexandria database"}, "values": {"mean_charges_e": {"Zr": 2.05, "Se": -0.41, "Br": -0.61}, "mean_basin_volumes_Å3": {"Zr": 13.0, "Se": 29.5, "Br": 33.2}}, "ground_state": {"method": "r²SCAN+rVV10", "program": "our DFT code", "energy_above_hull_meV_per_atom": 0, "magnetic_order": "none"}, "run_times": {"this_property": ["Our DFT code, r²SCAN+rVV10 single point with Bader charges (10 atoms, 168 k-points): 8 s on 16 vCPUs (AMD EPYC)."]}}